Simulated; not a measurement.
{"formula": "CuSbS2", "space_group": "Pnma", "property": "relaxed structure and ground state", "method": {"name": "revPBE+D3", "program": "dft", "in_general": "The crystal is relaxed with density functional theory in a plane-wave PAW code, using revPBE+D3, with spin. That is revPBE, a GGA functional, with the D3(BJ) correction for dispersion forces. DFT starts from a learned potential's guess (PET-MAD or PET-OMat) where that lies near the starting structure, and from the starting structure too where the guess goes far. A few collinear magnetic orders are tried wherever a moment survives, and the relaxation keeps the starting symmetry unless such an order lowers it. All this is at 0 K, for perfectly ordered crystals, without zero-point energy, spin–orbit coupling or a Hubbard U."}, "values": {"volume_Å3_per_atom": 19.6, "density_g_per_cm3": 5.28, "formation_energy_eV_per_atom": -0.271, "band_gap_eV": 0.67, "least_direct_gap_eV": 1.11, "magnetic_order": "none"}, "structure": {"cell": {"a": 5.966, "b": 3.73, "c": 14.092}, "sites": [["Cu", "4c", 0.2463, 0.25, 0.1733], ["Sb", "4c", 0.2825, 0.25, 0.944], ["S", "4c", 0.1252, 0.25, 0.324], ["S", "4c", 0.3783, 0.25, 0.5952]], "relaxed_in": "revPBE+D3", "starting_structure": "a measured one from the Crystallography Open Database", "before_relaxation": {"space_group": "Pnma", "cell": {"a": 6.016, "b": 3.797, "c": 14.499}, "sites": [["Cu", "4c", 0.2463, 0.25, 0.1721], ["Sb", "4c", 0.2755, 0.25, 0.9364], ["S", "4c", 0.131, 0.25, 0.3213], ["S", "4c", 0.376, 0.25, 0.596]]}}, "measured": ["Measured at an unlisted temperature: a = 6.016 Å, b = 3.797 Å and c = 14.499 Å (Razmara et al., Mineralogical Magazine, 1997; COD 9009503). The relaxed volume is 5.3% smaller. In the measured cell, the relaxed fractional coordinates put every atom within 0.12 Å of its measured place."], "notes_on_the_results": {"notes": ["Relaxed CuSbS₂: space group Pnma, 16 atoms in the primitive cell, 19.60 Å³ per atom, 5.28 g/cm³", "Neighbours: Cu has 4 S (1 at 2.24, 1 at 2.26 and 2 at 2.29 Å) [CuS₄ tetrahedron]. Sb has 5 S (1 at 2.47, 2 at 2.58 and 2 at 2.99 Å). S1 has 2 Cu at 2.24 and 2.26 Å (110° apart) and 2 Sb at 2.58 Å. S2 has 2 Cu at 2.29 Å and 3 Sb (1 at 2.47 and 2 at 2.99 Å). The shortest Cu–Sb distance is 3.24 Å, Sb–Sb 3.56 Å and Cu–Cu 3.68 Å.", "The strongest bonds, judged by their lengths, form a three-dimensional network, which would be layers without the Sb–S bonds of 2.99 Å or more.", "Formation energy: −0.271 eV per atom, from fcc Cu (space group Fm-3m), rhombohedral Sb (space group R-3m) and orthorhombic S₈ (space group Fddd).", "Magnetism: no moments survive from a start with parallel spins.", "Band gap (revPBE+D3): 0.67 eV, indirect, from Γ to a point near k = (0.48, 0.48, 0.44). The least direct gap is 1.11 eV, at a point near k = (0.14, 0, 0). Here k is in the reciprocal axes of the conventional cell."]}, "run_times": {"this_calculation": ["revPBE+D3 single point, 2 runs (16 atoms): 11 s (128 k-points) and 16 s (24 k-points, spin-polarised) on 4 vCPUs (AMD EPYC).", "revPBE+D3 relaxation (16 atoms, 56 k-points, 14 steps): 1.7 min on 4 vCPUs (AMD EPYC).", "revPBE+D3 relaxation (16 atoms, 140 k-points, 2 steps): 15 s on 16 vCPUs (Intel Xeon).", "revPBE+D3 single point with band energies (16 atoms, 80 k-points, bands at 111 k-points): 9 s on 16 vCPUs (AMD EPYC).", "revPBE+D3 single point with band energies, 2 runs (16 atoms, 80 k-points): 9 s (bands at 7 k-points) and 14 s (bands at 30 k-points) on 4 vCPUs (AMD EPYC).", "s-dftd3, D3 dispersion energies at several volumes (16 atoms): 1 s on 4 vCPUs (AMD EPYC).", "Together these used 17 vCPU-minutes."]}}